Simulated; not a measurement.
{"subject": "A step of wet etching: the Si–Si bond of SiF₃–SiH₂CH₃, attacked in water by HF₂⁻, with 3 further water molecules", "context": "The cluster is a free molecule that stands for one site of carbon-doped silicon, with no lattice to hold it. The etchant is met in buffered and dilute HF. Clusters and etchants are crossed systematically, so this needn't be a workable etch, and one step's rate isn't a film's etch rate.", "cluster_smiles": "C[SiH2:2][Si:1](F)(F)F", "etchant_smiles": "[F-:3].F", "numbered_atoms": "1 is the centre, 2 leaves it, and 3 or an atom like it attacks. Protons on N, O, S and halogens are free to move, so the names are of the starting forms.", "total_charge": -1, "method": {"search": "A learned potential (OrbMol-v2), with a correction for the solvent that we fitted to DFT, searched at random for the complexes, intermediates and saddles, with protons passing directly or by way of the other molecules. It kept only paths on which the named etchant breaks the named bond, though a water may bind the centre too, and which leave the cluster's other bonds whole. So an attack by another of the molecules, on another bond or on a capping group may be faster. Most of that search ran on a quicker network that we taught to copy the potential, which then refined the lowest. All structures are closed shells, so no path by way of radicals, or of the solid's own electrons and holes, was searched.", "structures_and_vibrations": "B3LYP-D4 in PySCF, in a C-PCM continuum of water with SMD's radii (but at least 2 Å for metals), then converged the lowest candidates, followed each saddle downhill to both its ends by relaxations in short steps, and gave the vibrations, by differences of its forces. Its basis is def2-SVP on H to F, and def2-TZVP on heavier atoms without the main groups' f functions, with diffuse functions on N, chalcogens and halogens. Every structure, vibration and energy here is from DFT or beyond. ", "energies": "Final energies are single points by PySCF, in the def2-TZVPD basis with density fitting, in SMD's continuum of water at 25 °C, with SMD18's radii for Br and I and at least 2 Å for each metal. Elements past Kr have def2's scalar-relativistic core potentials, and there is no other relativity, no spin–orbit coupling and no counterpoise correction. The second continuum is C-PCM, with 1.2 times the van der Waals radii (1.32 Å for H, and at least 2.4 Å for metals) and no surface tensions. The values in a vacuum are on the same structures. There most ions with two or more negative charges don't bind their last electrons, which only the basis holds in. CCSD(T) is a composite estimate of its basis limit in a vacuum, with ωB97M-V's solvation energy added: Hartree–Fock in quadruple zeta, MP2's correlation extrapolated from triple and quadruple zeta (both by PySCF), and Psi4's DLPNO-CCSD(T) less its local MP2 in triple zeta, with its normal cut-offs, but for a tight one on pairs and looser ones on triples. The bases are jun-cc-pV(n+d)Z for H, B to F and Al to Cl, cc-pwCVnZ for the d block, and aug-cc-pwCVnZ less its highest diffuse shell for the heavier p block, with core potentials from Cu on. The d block's outer cores and the heavier p block's d shells are correlated, and other cores are frozen. On 14 small reactions of ours, the local approximation was 0.014 eV (0.6% of their mean size) from canonical CCSD(T) on average, and at most 0.04 eV (3%), and bound every complex a little too weakly.", "charges_and_bond_orders": "Charges, Wiberg's bond orders (both in intrinsic atomic orbitals) and frontier levels are ωB97M-V's in SMD. Atoms are numbered by their lines in that point's own structure, and angles are in degrees.", "free_energies": "A free energy adds to each method's energy the zero-point and thermal terms of a rigid rotor and harmonic oscillator, with Grimme's free-rotor entropy for soft modes, at 1 mol/L. Each state is the lowest arrangement that was found for it, with no symmetry number or entropy of conformers, so values are for one bond. Changes of conformer and of hydrogen bonds, the moves of protons away from an intermediate's centre or within the reactants' and products' complexes, and a metal's uptake of water are all taken to be fast.", "barriers_and_rates": "The barrier is the largest rise in free energy along the path, from the separate reactants, their complex, or any intermediate that is reached before that rise's top. B3LYP-D4, with estimated thermal terms, judges which minima off the path are so reached. But where such a minimum seemed deep enough to raise the barrier, and its way in lay within about 30 kJ/mol of that top, ωB97M-V at 25 °C settles it for all methods. Every method's barrier is along the path that is lowest by ωB97M-V, which needn't be its own lowest. Rates are Eyring's, with no tunnelling or recrossing. The continuum is that of pure water at 25 °C at every temperature, which is a rough stand-in for a hot or concentrated bath, and its own entropy is counted in the energy. Bringing molecules together costs a gas's entropy here, so a barrier from the separate reactants probably grows too fast with temperature, by roughly 15 kJ/mol in 100 K, and these rates give no reliable activation energy."}, "known_errors": "These calculations missed their check against measurements, in every method. On 31 measured rates of molecules in water, ωB97M-V's barriers are 13 kJ/mol (17%) off on average, which is over a hundredfold in rate. It orders 49 of 53 clearly different pairs of molecules' rates rightly, but its differences are about as far off as the measured ones are large. Against 19 etch rates of Si, Ge and their compounds, each taken as one site's barrier, it's 27 kJ/mol (30%) off, and orders only 16 of 21 clear pairs rightly, so it doesn't predict selectivities. Its 22 activation energies are 30 kJ/mol (51%) too low on average. No molecule tested an oxidation, fluoride's attack on Si, or any bond of Si or Ge but Si–O, and nothing tested HfO₂, ZrO₂, a low-k film or any III–V compound but AlN. For Si–Si and Si–H bonds, ωB97M-V's barriers are 4 kJ/mol (5%) off on average against five etch rates of silicon, in baths with no oxidant. In our own tests, three new searches in place of the one, with an earlier and less thorough way of following them up, moved 102 barriers by 4 kJ/mol (6%) on average, 13 of them by over 10, and by at most 26. Converging and vibrating the structures again in a triple-zeta basis on every atom moved 21 smaller cases' barriers by 1.2 kJ/mol (1.4%) on average, and by at most 4. The forces leave out the grid's response. Adding it, on a finer grid, moved 34 structures' free energies by 0.3 kJ/mol on average (0.4% of a typical barrier), and by at most 3.", "separate_reactants": {"about": "The zero of every level is the cluster alone at 1 mol/L, and the etchant together with its waters at 1 mol/L, each in the continuum. The etchant's waters are arranged as in a further search, for forms with fewer hydrogen bonds, whose softer vibrations lower the free energy. ", "cluster": {"centre": "Si3", "centre's_charge": 1.68, "centre's_neighbours": [{"atoms": "Si3–Si2", "group": "SiH₂(C), which leaves", "length_ang": 2.337, "bond_order": 0.92, "charge": 0.59}, {"atoms": "Si3–F4", "group": "F", "length_ang": 1.607, "bond_order": 0.65, "charge": -0.58, "hydrogen_bonds_accepted": 0, "angle_from_the_leaving_atom": 114}, {"atoms": "Si3–F5", "group": "F", "length_ang": 1.607, "bond_order": 0.64, "charge": -0.58, "hydrogen_bonds_accepted": 0, "angle_from_the_leaving_atom": 114}, {"atoms": "Si3–F6", "group": "F", "length_ang": 1.607, "bond_order": 0.64, "charge": -0.58, "hydrogen_bonds_accepted": 0, "angle_from_the_leaving_atom": 114}], "highest_filled_eV": -10.921, "lowest_empty_eV": 0.886}, "etchant_with_its_waters": {"molecules": "HF₂⁻ + 3 H₂O", "highest_filled_eV": -11.33, "imaginary_modes_counted_as_real_per_cm": ["52i"]}}, "mechanism": "associative: the centre takes a new group, and the bond breaks afterwards", "lowest_path_found": [{"point": "saddle 1", "what": "Between the two ends of its descents, Si3–F8 forms.", "unstable_mode_per_cm": "119i", "that_mode_mostly_changes": ["Si3–F8"], "free_energy_at_25_C_kJ_per_mol": {"ωB97M-V": 23.1, "PBE0-D3(BJ)": 30.9, "r²SCAN-D4": 21.8, "LC-ωPBE-D3(BJ)": 32.2, "CCSD(T)": 29.1, "ωB97M-V in C-PCM": 27.0}, "energy_without_thermal_terms_by_ωB97M-V_kJ_per_mol": -41.4, "centre": "Si3", "centre's_charge": 1.64, "centre's_neighbours": [{"atoms": "Si3–Si2", "group": "SiH₂(C), which leaves", "length_ang": 2.333, "bond_order": 0.91, "charge": 0.59}, {"atoms": "Si3–F4", "group": "F", "length_ang": 1.615, "bond_order": 0.63, "charge": -0.58, "hydrogen_bonds_accepted": 0, "angle_from_the_leaving_atom": 121}, {"atoms": "Si3–F5", "group": "F", "length_ang": 1.641, "bond_order": 0.58, "charge": -0.61, "hydrogen_bonds_accepted": 0, "angle_from_the_leaving_atom": 104}, {"atoms": "Si3–F6", "group": "F", "length_ang": 1.615, "bond_order": 0.63, "charge": -0.58, "hydrogen_bonds_accepted": 0, "angle_from_the_leaving_atom": 121}, {"atoms": "Si3–F8", "group": "F", "length_ang": 2.299, "bond_order": 0.17, "charge": -0.59, "hydrogen_bonds_accepted": 3, "angle_from_the_leaving_atom": 79}]}, {"point": "intermediate 1", "what": "an adduct", "molecules": "Si₂CH₅F₄⁻ + HF + 3 H₂O", "free_energy_at_25_C_kJ_per_mol": {"ωB97M-V": -3.5, "PBE0-D3(BJ)": -1.5, "r²SCAN-D4": -9.9, "LC-ωPBE-D3(BJ)": 1.0, "CCSD(T)": 5.9, "ωB97M-V in C-PCM": -4.0}, "energy_without_thermal_terms_by_ωB97M-V_kJ_per_mol": -75.7, "centre": "Si3", "centre's_charge": 1.67, "centre's_neighbours": [{"atoms": "Si3–Si2", "group": "SiH₂(C), which leaves", "length_ang": 2.346, "bond_order": 0.89, "charge": 0.51}, {"atoms": "Si3–F4", "group": "F", "length_ang": 1.715, "bond_order": 0.49, "charge": -0.65, "hydrogen_bonds_accepted": 0, "angle_from_the_leaving_atom": 90}, {"atoms": "Si3–F5", "group": "F", "length_ang": 1.648, "bond_order": 0.59, "charge": -0.61, "hydrogen_bonds_accepted": 0, "angle_from_the_leaving_atom": 123}, {"atoms": "Si3–F6", "group": "F", "length_ang": 1.646, "bond_order": 0.59, "charge": -0.61, "hydrogen_bonds_accepted": 0, "angle_from_the_leaving_atom": 124}, {"atoms": "Si3–F7", "group": "F", "length_ang": 1.753, "bond_order": 0.45, "charge": -0.63, "hydrogen_bonds_accepted": 1, "angle_from_the_leaving_atom": 92}], "imaginary_modes_counted_as_real_per_cm": ["8i"]}, {"point": "saddle 2", "what": "Between the two ends of its descents, Si3–F8 forms and H17 moves from F8 to O9.", "unstable_mode_per_cm": "191i", "that_mode_mostly_changes": ["Si3–F8", "O9–H17", "F8–H17"], "free_energy_at_25_C_kJ_per_mol": {"ωB97M-V": 23.6, "PBE0-D3(BJ)": 32.9, "r²SCAN-D4": 15.1, "LC-ωPBE-D3(BJ)": 34.2, "CCSD(T)": 41.2, "ωB97M-V in C-PCM": 25.2}, "energy_without_thermal_terms_by_ωB97M-V_kJ_per_mol": -54.8, "centre": "Si3", "centre's_charge": 1.65, "centre's_neighbours": [{"atoms": "Si3–Si2", "group": "SiH₂(C), which leaves", "length_ang": 2.352, "bond_order": 0.87, "charge": 0.51}, {"atoms": "Si3–F4", "group": "F", "length_ang": 1.694, "bond_order": 0.53, "charge": -0.59, "hydrogen_bonds_accepted": 1, "angle_from_the_leaving_atom": 159}, {"atoms": "Si3–F5", "group": "F", "length_ang": 1.703, "bond_order": 0.5, "charge": -0.65, "hydrogen_bonds_accepted": 0, "angle_from_the_leaving_atom": 93}, {"atoms": "Si3–F6", "group": "F", "length_ang": 1.669, "bond_order": 0.54, "charge": -0.63, "hydrogen_bonds_accepted": 0, "angle_from_the_leaving_atom": 105}, {"atoms": "Si3–F7", "group": "F", "length_ang": 1.747, "bond_order": 0.46, "charge": -0.62, "hydrogen_bonds_accepted": 1, "angle_from_the_leaving_atom": 90}, {"atoms": "Si3–F8", "group": "F", "length_ang": 2.3, "bond_order": 0.17, "charge": -0.59, "hydrogen_bonds_accepted": 1, "angle_from_the_leaving_atom": 79}], "other_changing_bonds": [{"atoms": "F8–H17", "length_ang": 1.152, "bond_order": 0.4}, {"atoms": "O9–H17", "length_ang": 1.198, "bond_order": 0.43}]}, {"point": "intermediate 2", "what": "an adduct", "molecules": "Si₂CH₅F₅²⁻ + H₃O⁺ + 2 H₂O", "free_energy_at_25_C_kJ_per_mol": {"ωB97M-V": 17.8, "PBE0-D3(BJ)": 27.5, "r²SCAN-D4": 9.2, "LC-ωPBE-D3(BJ)": 28.6, "CCSD(T)": 35.0, "ωB97M-V in C-PCM": 24.3}, "energy_without_thermal_terms_by_ωB97M-V_kJ_per_mol": -70.5, "centre": "Si3", "centre's_charge": 1.68, "centre's_neighbours": [{"atoms": "Si3–Si2", "group": "SiH₂(C), which leaves", "length_ang": 2.377, "bond_order": 0.82, "charge": 0.45}, {"atoms": "Si3–F4", "group": "F", "length_ang": 1.802, "bond_order": 0.41, "charge": -0.6, "hydrogen_bonds_accepted": 1, "angle_from_the_leaving_atom": 90}, {"atoms": "Si3–F5", "group": "F", "length_ang": 1.769, "bond_order": 0.43, "charge": -0.63, "hydrogen_bonds_accepted": 1, "angle_from_the_leaving_atom": 89}, {"atoms": "Si3–F6", "group": "F", "length_ang": 1.715, "bond_order": 0.49, "charge": -0.66, "hydrogen_bonds_accepted": 0, "angle_from_the_leaving_atom": 95}, {"atoms": "Si3–F7", "group": "F", "length_ang": 1.741, "bond_order": 0.48, "charge": -0.61, "hydrogen_bonds_accepted": 1, "angle_from_the_leaving_atom": 175}, {"atoms": "Si3–F8", "group": "F", "length_ang": 1.715, "bond_order": 0.49, "charge": -0.66, "hydrogen_bonds_accepted": 0, "angle_from_the_leaving_atom": 95}]}, {"point": "saddle 3", "what": "Between the two ends of its descents, Si3–Si2 breaks, H17 moves from O11 to O9 and H23 moves from O9 to Si2.", "unstable_mode_per_cm": "387i", "that_mode_mostly_changes": ["Si2–H23", "O9–H23"], "free_energy_at_25_C_kJ_per_mol": {"ωB97M-V": 83.1, "PBE0-D3(BJ)": 87.5, "r²SCAN-D4": 63.9, "LC-ωPBE-D3(BJ)": 103.0, "CCSD(T)": 100.0, "ωB97M-V in C-PCM": 84.6}, "energy_without_thermal_terms_by_ωB97M-V_kJ_per_mol": 5.6, "centre": "Si3", "centre's_charge": 1.96, "centre's_neighbours": [{"atoms": "Si3–Si2", "group": "SiH₂(C), which leaves", "length_ang": 3.023, "bond_order": 0.27, "charge": 0.22}, {"atoms": "Si3–F4", "group": "F", "length_ang": 1.652, "bond_order": 0.56, "charge": -0.62, "hydrogen_bonds_accepted": 0, "angle_from_the_leaving_atom": 166}, {"atoms": "Si3–F5", "group": "F", "length_ang": 1.67, "bond_order": 0.54, "charge": -0.62, "hydrogen_bonds_accepted": 0, "angle_from_the_leaving_atom": 71}, {"atoms": "Si3–F6", "group": "F", "length_ang": 1.688, "bond_order": 0.52, "charge": -0.6, "hydrogen_bonds_accepted": 1, "angle_from_the_leaving_atom": 83}, {"atoms": "Si3–F7", "group": "F", "length_ang": 1.666, "bond_order": 0.55, "charge": -0.62, "hydrogen_bonds_accepted": 0, "angle_from_the_leaving_atom": 84}, {"atoms": "Si3–F8", "group": "F", "length_ang": 1.697, "bond_order": 0.51, "charge": -0.61, "hydrogen_bonds_accepted": 1, "angle_from_the_leaving_atom": 99}], "other_changing_bonds": [{"atoms": "Si2–H23", "length_ang": 1.988, "bond_order": 0.34}, {"atoms": "O9–H17", "length_ang": 1.041, "bond_order": 0.63}, {"atoms": "O9–H23", "length_ang": 1.12, "bond_order": 0.52}, {"atoms": "O11–H17", "length_ang": 1.5, "bond_order": 0.21}]}, {"point": "the products' complex", "molecules": "SiH₂OF₅⁻ + SiCH₆ + 2 H₂O", "free_energy_at_25_C_kJ_per_mol": {"ωB97M-V": -145.3, "PBE0-D3(BJ)": -115.4, "r²SCAN-D4": -143.9, "LC-ωPBE-D3(BJ)": -124.4, "CCSD(T)": -137.3, "ωB97M-V in C-PCM": -145.2}, "energy_without_thermal_terms_by_ωB97M-V_kJ_per_mol": -226.3, "centre": "Si3", "centre's_charge": 2.01, "centre's_neighbours": [{"atoms": "Si3–Si2", "group": "SiH₃(C), which leaves", "length_ang": 4.818, "bond_order": 0, "charge": 0.82}, {"atoms": "Si3–F4", "group": "F", "length_ang": 1.684, "bond_order": 0.52, "charge": -0.65, "hydrogen_bonds_accepted": 0}, {"atoms": "Si3–F5", "group": "F", "length_ang": 1.717, "bond_order": 0.48, "charge": -0.61, "hydrogen_bonds_accepted": 1}, {"atoms": "Si3–F6", "group": "F", "length_ang": 1.688, "bond_order": 0.52, "charge": -0.65, "hydrogen_bonds_accepted": 0}, {"atoms": "Si3–F7", "group": "F", "length_ang": 1.688, "bond_order": 0.52, "charge": -0.65, "hydrogen_bonds_accepted": 0}, {"atoms": "Si3–F8", "group": "F", "length_ang": 1.678, "bond_order": 0.54, "charge": -0.64, "hydrogen_bonds_accepted": 0}, {"atoms": "Si3–O11", "group": "OH₂", "length_ang": 1.909, "bond_order": 0.38, "charge": -0.69, "hydrogen_bonds_accepted": 0}]}], "barrier": {"at_25_C_kJ_per_mol": {"ωB97M-V": 86.5, "PBE0-D3(BJ)": 88.9, "r²SCAN-D4": 73.8, "LC-ωPBE-D3(BJ)": 103.0, "CCSD(T)": 100.0, "ωB97M-V in C-PCM": 88.6}, "range_over_the_methods_kJ_per_mol": 29.2, "that_range_as_percent_of_ωB97M-V's_barrier": 34, "by_ωB97M-V_it_runs": "from intermediate 1 to saddle 3", "its_parts_by_ωB97M-V_kJ_per_mol": {"energy_in_a_vacuum": 125.0, "the_continuum": -43.7, "zero_point_energy": -4.0, "thermal_enthalpy": -5.2, "minus_T_times_entropy": 14.4}, "the_same_rise_by_the_structures'_B3LYP-D4_kJ_per_mol": 101.5}, "rates": [{"celsius": 25, "barrier_by_ωB97M-V_kJ_per_mol": 86.5, "log10_of_the_rate_per_second_with_1_mol_per_L_of_etchant": {"ωB97M-V": -2.4, "PBE0-D3(BJ)": -2.8, "r²SCAN-D4": -0.1, "LC-ωPBE-D3(BJ)": -5.3, "CCSD(T)": -4.7, "ωB97M-V in C-PCM": -2.7}, "log10_of_the_dilute_rate_constant_from_the_separate_reactants_by_ωB97M-V_L_per_mol_s": -1.8}, {"celsius": 80, "barrier_by_ωB97M-V_kJ_per_mol": 96.4, "log10_of_the_rate_per_second_with_1_mol_per_L_of_etchant": {"ωB97M-V": -1.4, "PBE0-D3(BJ)": -2.0, "r²SCAN-D4": 1.4, "LC-ωPBE-D3(BJ)": -4.3, "CCSD(T)": -3.9, "ωB97M-V in C-PCM": -1.6}}], "no_reactants'_complex": "By ωB97M-V at 25 °C, the lowest that was found lies above both the separate reactants and a saddle or held point that leads on from it, so it's left out, and the path starts from the separate reactants.", "net_reaction": {"about": "That bond's reaction with the neutral reagent, between separate molecules in the continuum with no explicit water, each at 1 mol/L but for water, which is pure. Against eight measured equilibria, ωB97M-V's net reactions are 28 kJ/mol (109%) too favourable for the four in which HF replaces a borate's OH, and 6 (47%) off on average for the rest. Against the NBS tables (Wagman et al., J. Phys. Chem. Ref. Data 11, Suppl. 2, 1982), ωB97M-V in SMD hydrates a lone HF 14 kJ/mol (43%) too weakly, and a water 4 kJ/mol (16%) too strongly, which by itself makes the side with HF too high.", "smiles": "C[SiH2][Si](F)(F)F + F >> C[SiH3] + F[Si](F)(F)F", "free_energy_at_25_C_kJ_per_mol": {"ωB97M-V": -129.9, "PBE0-D3(BJ)": -111.7, "r²SCAN-D4": -131.9, "LC-ωPBE-D3(BJ)": -114.3, "CCSD(T)": -133.0, "ωB97M-V in C-PCM": -132.8}, "energy_without_thermal_terms_by_ωB97M-V_kJ_per_mol": -122.5}, "other_saddles_or_held_points": {"about": "These are the structures' own B3LYP-D4 energies, with no thermal terms, above the separate reactants. None is on the paths above.", "list": [{"between": ["intermediate 1", "an adduct"], "is_a_saddle": true, "energy_kJ_per_mol": -38.5, "changing_bonds_ang": ["Si–O 2.49"]}, {"between": ["the products' complex", "an adduct"], "is_a_saddle": true, "energy_kJ_per_mol": 59.6, "changing_bonds_ang": ["Si–Si 3.33", "Si–H 2.13", "F–H 1.20", "O–H 1.06", "O–H 1.16"]}]}, "starts_in_the_search": 7256, "series": ["SiF₃ bound to a substituted Si, in which what changes is the group that leaves", "SiF₃–SiH₂CH₃ with each etchant"], "structures_ang": {"the separate cluster": ["C 1.265 -0.361 1.162", "Si 0.068 0.834 0.375", "Si -1.161 -0.265 -1.282", "F -2.265 0.652 -2.006", "F -0.260 -0.838 -2.483", "F -1.983 -1.541 -0.752", "H 1.856 0.158 1.933", "H 0.724 -1.195 1.637", "H 1.955 -0.772 0.408", "H -0.937 1.368 1.327", "H 0.738 1.961 -0.320"], "saddle 1": ["C -2.425 1.601 0.261", "Si -2.455 -0.259 0.446", "Si -0.570 -1.036 1.581", "F 0.476 0.000 2.242", "F -1.167 -1.679 2.968", "F 0.242 -2.331 1.060", "F 1.165 2.079 -0.261", "F 0.379 -0.163 -0.323", "O 2.863 -1.285 -0.546", "O -0.231 -0.989 -2.835", "O 3.913 1.276 -0.050", "H -3.366 1.944 -0.200", "H -1.586 1.919 -0.374", "H -2.326 2.086 1.244", "H -2.508 -0.958 -0.862", "H -3.640 -0.686 1.240", "H 0.809 1.142 -0.282", "H 1.936 -0.972 -0.448", "H 2.984 -1.925 0.172", "H -0.025 -0.690 -1.922", "H -1.186 -1.147 -2.822", "H 3.662 0.337 -0.202", "H 3.056 1.736 -0.088"], "intermediate 1": ["C 0.458 0.596 -1.794", "Si 1.893 0.432 -0.599", "Si 2.143 -1.678 0.395", "F 3.648 -1.201 1.065", "F 1.587 -2.034 1.905", "F 2.867 -2.964 -0.332", "F 0.610 -2.242 -0.243", "F -3.176 -0.367 -0.668", "O -0.948 0.990 2.070", "O -2.335 2.192 0.006", "O -1.652 -1.334 0.902", "H 0.591 -0.086 -2.649", "H -0.488 0.337 -1.296", "H 0.379 1.625 -2.179", "H 3.170 0.790 -1.283", "H 1.738 1.419 0.513", "H -2.687 1.348 -0.349", "H -1.743 2.521 -0.688", "H 0.000 1.186 2.011", "H -2.507 -0.823 -0.006", "H -1.368 1.533 1.359", "H -0.857 -1.703 0.454", "H -1.323 -0.538 1.405"], "saddle 2": ["C -0.271 -3.497 -0.021", "Si 0.754 -2.018 -0.578", "Si 1.048 -0.342 1.046", "F 0.677 0.985 2.031", "F 0.544 -1.352 2.320", "F 2.665 -0.423 1.450", "F 1.336 0.827 -0.221", "F -1.202 -0.135 0.617", "O -1.854 1.891 -0.378", "O -0.543 3.349 1.417", "O -0.051 1.778 -2.333", "H -0.391 -4.233 -0.832", "H -1.273 -3.172 0.302", "H 0.212 -4.002 0.832", "H 0.139 -1.459 -1.821", "H 2.088 -2.540 -1.029", "H -1.546 0.849 0.126", "H 0.551 1.359 -1.680", "H -1.440 2.567 0.235", "H 0.002 2.573 1.671", "H 0.084 3.988 1.044", "H -0.233 1.087 -2.989", "H -1.298 1.921 -1.209"], "intermediate 2": ["C 1.727 -1.490 1.894", "Si 1.097 0.206 2.455", "Si -0.553 1.152 1.028", "F -1.099 -0.499 0.559", "F 0.611 1.112 -0.304", "F -0.117 2.775 1.374", "F -1.706 1.748 -0.131", "F -1.793 1.181 2.213", "O -2.432 0.756 -2.494", "O 1.322 -0.691 -2.120", "O -1.134 -1.329 -1.812", "H 2.093 -1.437 0.855", "H 0.911 -2.230 1.922", "H 2.549 -1.863 2.528", "H 0.656 0.044 3.884", "H 2.309 1.090 2.570", "H -2.185 1.230 -1.662", "H -1.144 -1.093 -0.823", "H -1.669 -0.549 -2.226", "H 1.199 0.037 -1.464", "H 1.549 -0.255 -2.956", "H -2.037 1.271 -3.216", "H -0.153 -1.165 -2.074"], "saddle 3": ["C 2.426 0.412 0.060", "Si 1.112 0.230 1.426", "Si -1.122 2.014 0.443", "F -2.059 3.257 -0.108", "F 0.277 2.917 0.573", "F -0.619 1.477 -1.077", "F -1.432 2.219 2.067", "F -2.378 0.875 0.372", "O -1.456 -1.424 1.059", "O 0.029 -0.790 -2.490", "O -0.730 -2.839 -0.919", "H 2.322 1.375 -0.463", "H 3.454 0.343 0.453", "H 2.300 -0.388 -0.689", "H 1.508 1.178 2.528", "H 1.486 -1.094 2.077", "H -1.204 -2.040 0.258", "H -1.455 -3.317 -1.352", "H -2.188 -0.843 0.756", "H -0.180 0.009 -1.962", "H 0.994 -0.777 -2.584", "H -0.445 -2.134 -1.564", "H -0.640 -0.661 1.135"], "the products' complex": ["C 0.076 -2.268 -0.704", "Si -1.245 -1.944 -1.982", "Si 0.300 2.343 -0.416", "F 0.632 2.677 1.201", "F 1.372 1.004 -0.339", "F -0.173 1.839 -1.956", "F -0.837 3.590 -0.464", "F 1.524 3.336 -0.991", "O 2.075 -0.415 1.844", "O -0.596 -0.256 2.334", "O -1.083 1.207 0.247", "H -0.379 -2.474 0.278", "H 0.731 -1.390 -0.603", "H 0.690 -3.136 -0.991", "H -2.165 -3.103 -2.128", "H -2.078 -0.769 -1.594", "H 0.390 -0.357 2.300", "H -1.479 0.625 -0.424", "H 1.939 0.147 1.050", "H -0.656 -1.650 -3.315", "H -0.777 0.242 3.147", "H 2.633 0.113 2.435", "H -0.895 0.640 1.072"]}, "run_times": ["search by a learned potential (OrbMol-v2) plus a model of solvation, 3 runs (11 to 23 atoms): 44 to 1,346 s each on 16 vCPUs (AMD EPYC, Intel Xeon).", "convergence of saddles, with the descents to their ends, by B3LYP-D4 in C-PCM water, in PySCF, 6 runs (23 atoms): 470 to 740 s each on 8 vCPUs (AMD EPYC, Intel Xeon).", "relaxation of the lowest candidates by B3LYP-D4 in C-PCM water, in PySCF, 5 runs (23 atoms): 31 to 496 s each on 8 vCPUs (AMD EPYC, Intel Xeon).", "vibrations by B3LYP-D4 in C-PCM water, in PySCF, 7 runs (23 atoms): 445 to 673 s each on 16 vCPUs (AMD EPYC, Intel Xeon).", "def2-TZVPD single points in PySCF, in four functionals in SMD water, and in ωB97M-V also in C-PCM and a vacuum, 15 runs (2 to 23 atoms): 11 to 1,170 s each on 4 vCPUs (AMD EPYC, Intel Xeon).", "relaxation of the lowest candidates by B3LYP-D4 in C-PCM water, in PySCF, 5 runs (2 to 12 atoms): 12 to 105 s each on 4 vCPUs (AMD EPYC, Intel Xeon).", "vibrations by B3LYP-D4 in C-PCM water, in PySCF, 5 runs (2 to 12 atoms): 7 to 189 s each on 4 vCPUs (AMD EPYC, Intel Xeon).", "search by a learned potential (OrbMol-v2) plus a model of solvation, 3 runs (2 to 8 atoms): 11 to 22 s each on 4 vCPUs (AMD EPYC, Intel Xeon)."]}